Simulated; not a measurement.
{"material": "amorphous SiO₂/largely crystalline HfO₂ with an oxide layer of 50% Gd and 50% Tm", "family": "dipole layers between amorphous silica and largely crystalline hafnia", "design": {"dopant": "Tm", "codopant": "Gd", "share": 50}, "added_cations_1e14_per_cm2": {"Gd": 3.63, "Tm": 3.63}, "method": "Learned potentials made this structure. NEP89 quenched the two films, and PET-MAD relaxed them, and then, with every mass set to 25 u, melted the middle of the stack at 5000 K, held it at 3200 K for 4.5 ps, cooled it to 1400 K in 9 ps and then to 100 K, and relaxed it. r²SCAN in VASP at 420 eV (PAW, Γ point, dipole correction) then relaxed it for up to 12 steps, towards 0.12 eV/Å. Atoms tagged 0 stayed where the potentials put them, and those tagged 2 moved as one body. A threshold shift is the vacuum step of a blank, which is the same stack with a layer of HfO₂, less this stack's. The learned potential is poor for open 4f shells, so it melted Y in place of Gd, and only the DFT relaxation tells the two apart. There Gd is trivalent, with its 4f electrons held in the core, so their levels are left out of the gap. The learned potential is poor for open 4f shells, so it melted Lu in place of Tm, and only the DFT relaxation tells the two apart. There Tm is trivalent, with its 4f electrons held in the core, so their levels are left out of the gap. Our DFT code has no PAW file of Eu, Gd or Yb with 4f in the core, so VASP calculated these cells. The undoped ones are our DFT code's.", "check_against_measurements": "This method missed its check: for six elements, differences between mean shifts were 0.32 V off, where 0.25 was allowed and predicting no change gives 0.44. That supports a large change's direction, and not its size. The other quantities are unchecked. Measured with Gd alone, in other stacks: about −0.35 V from a cap of unknown dose, though +0.11 V without the gate's silicon overlayer (Caraveo-Frescas et al., Applied Physics Letters, 2012). No measured shift was compared for Tm.", "limits": "There is no silicon channel, gate metal or fixed charge, and the layer was put at the interface by hand. The potentials have no explicit long-range electrostatics. PET-MAD's energies favour large dipoles more than r²SCAN's do, so it probably exaggerates differences between layers. The slab's free faces can set its gap. The melt's height is fixed by an assumed volume for each oxide, which the added thickness mostly repeats.", "note": "This is one small glass. Its step scatters from glass to glass by 0.6 to 1.2 V, depending on the layer, so only the mean of many is a prediction. A state's shares are of its weight inside VASP's PAW spheres, and another division would give other shares.", "caution": "Some of these results are doubtful; see the notes after them.", "zero_of_the_shifts": "The blank only adds HfO₂ to HfO₂, which should shift nothing, yet its vacuum step lies 0.26 ± 0.05 V from that of the stack with no layer, for an unknown cause. So the zero of these shifts is unsure by about that much, and those from the blank were mostly more negative than the measured ones.", "threshold_shift_of_all_cells_V": {"mean": -0.281, "standard_error": 0.082, "cells": 128, "mean_from_the_stack_with_no_layer": -0.016}, "r2SCAN": {"vacuum_step_hafnia_less_silica_eV": -0.822, "slab_gap_eV": 4.416, "highest_filled_state_shares": {"Si": 0.01, "O": 0.9, "Hf": 0.0, "Gd": 0.09, "Tm": 0.0}, "lowest_empty_state_shares": {"Si": 0.0, "O": 0.15, "Hf": 0.84, "Gd": 0.0, "Tm": 0.0}, "threshold_shift_V": 0.201, "largest_force_left_eV_per_angstrom": 0.237, "dopants": {"Gd": {"effective_coordination_number": 5.73, "oxygen_bond_angstrom": 2.32, "share_of_its_oxygens_on_Si": 0.54, "share_of_its_oxygens_on_Hf": 0.54}, "Tm": {"effective_coordination_number": 5.18, "oxygen_bond_angstrom": 2.215, "share_of_its_oxygens_on_Si": 0.55, "share_of_its_oxygens_on_Hf": 0.5}}, "Si_O_Si_bridges": 38, "oxygens_on_one_Si": 20, "O_O_bonds": 0}, "structure_from_the_learned_potentials": {"cell_angstrom": [10.5, 10.5, 30.0], "elements": "Si O O Si Si O O O O Si O O O Si O Si O Si O O O O Si O Si Si Si Si O O Si O O O Si Si Si Si O O O O Si O O O Si O O O O O O O O Si O O O O O O O O O Si O Si O Si O Si O O O Hf O O Hf O Hf Hf Hf O O Hf Hf O Hf O O O Hf O Hf O O O O O Hf Hf O O Hf O Hf O O O O O O Hf Hf O O Hf O O O O O Hf O Hf O O O Hf O Hf O O O Hf Hf O O Hf O O O O O O Gd O O O O Gd Tm Gd O O Gd Tm O Tm O O O Tm", "tags": "01111010111010101101110001110011001101001000010100111111110111100010000121221121212121122221121111212221221111211112212212112222221221121211212111111111111111111111", "positions_angstrom": [[6.169, 8.598, 8.827], [6.148, 2.794, 16.637], [9.676, 2.895, 10.397], [8.559, 9.549, 10.238], [8.833, 10.275, 15.718], [3.147, 6.063, 7.068], [7.988, 3.009, 12.433], [7.966, 6.501, 6.325], [1.628, 7.301, 12.067], [6.745, 8.018, 11.503], [2.302, 9.271, 13.478], [3.481, 0.656, 8.488], [5.635, 8.076, 10.292], [1.668, 5.991, 7.758], [6.089, 7.938, 12.959], [1.436, 3.488, 6.459], [2.735, 2.697, 12.205], [7.467, 1.951, 17.067], [7.749, 8.847, 9.019], [5.483, 9.143, 17.188], [5.182, 1.037, 10.521], [2.774, 6.478, 14.275], [9.06, 3.06, 6.805], [9.16, 4.525, 7.449], [2.323, 1.757, 8.675], [9.472, 2.543, 12.024], [5.485, 7.053, 14.193], [4.132, 9.227, 16.227], [2.502, 4.258, 5.446], [5.231, 5.897, 5.668], [9.252, 6.974, 10.249], [9.876, 1.017, 12.361], [0.892, 1.212, 9.197], [1.892, 6.64, 9.238], [1.455, 6.264, 10.813], [1.557, 2.939, 13.344], [6.396, 6.218, 6.812], [1.875, 7.682, 13.66], [6.425, 4.864, 7.749], [9.197, 1.808, 7.838], [5.038, 5.657, 13.541], [5.918, 7.503, 7.668], [6.14, 3.351, 7.172], [2.119, 2.193, 7.123], [5.834, 2.175, 8.242], [2.874, 2.943, 9.604], [3.899, 4.96, 6.095], [10.361, 5.949, 10.814], [10.445, 3.09, 5.864], [4.702, 3.563, 6.423], [5.206, 2.255, 13.584], [4.819, 3.971, 11.062], [7.844, 6.851, 11.09], [0.131, 3.408, 12.789], [4.561, 8.206, 14.991], [3.268, 3.7, 10.974], [2.328, 4.983, 11.186], [8.942, 0.531, 9.912], [7.493, 2.953, 6.29], [6.551, 6.494, 15.312], [9.795, 8.516, 10.507], [0.675, 7.82, 14.8], [1.699, 1.462, 14.031], [9.209, 6.753, 8.656], [0.376, 6.528, 6.838], [5.028, 0.92, 8.906], [7.548, 9.449, 11.509], [9.854, 1.72, 9.32], [5.696, 10.062, 8.406], [9.309, 6.097, 7.208], [1.32, 4.409, 7.819], [2.693, 5.175, 15.255], [7.396, 10.074, 22.736], [0.434, 8.6, 18.699], [2.143, 2.339, 24.502], [5.647, 3.71, 23.027], [2.131, 6.132, 20.633], [0.514, 6.098, 18.654], [3.898, 6.294, 24.129], [1.993, 8.701, 20.81], [2.146, 3.709, 23.029], [5.592, 9.886, 19.189], [9.146, 8.96, 23.029], [8.843, 2.858, 16.957], [5.649, 5.149, 24.553], [7.445, 2.189, 20.418], [0.432, 7.226, 20.408], [7.395, 7.548, 22.545], [0.398, 6.296, 24.129], [0.393, 7.548, 22.545], [9.146, 7.59, 24.502], [7.389, 1.006, 18.461], [2.224, 9.819, 19.039], [5.648, 10.399, 24.552], [0.259, 2.073, 17.099], [9.129, 0.902, 20.412], [7.412, 8.809, 19.016], [9.242, 8.712, 20.808], [2.143, 7.589, 24.504], [5.605, 3.443, 20.928], [2.145, 8.96, 23.031], [7.398, 6.295, 24.129], [3.891, 7.548, 22.546], [7.064, 6.179, 18.63], [0.396, 1.046, 24.127], [0.396, 10.073, 22.739], [0.371, 2.154, 20.439], [5.736, 8.705, 20.903], [0.209, 3.356, 18.792], [2.051, 2.755, 17.002], [0.392, 2.297, 22.543], [5.685, 6.136, 20.819], [9.093, 6.19, 20.418], [0.503, 7.264, 16.846], [7.382, 7.307, 20.472], [9.146, 10.398, 24.553], [3.89, 2.297, 22.543], [5.636, 4.762, 19.329], [0.398, 4.824, 22.74], [2.147, 10.398, 24.553], [5.685, 0.949, 20.496], [5.644, 2.34, 24.498], [0.376, 0.674, 18.513], [3.854, 7.172, 20.491], [2.149, 5.147, 24.554], [3.897, 1.046, 24.127], [9.144, 2.34, 24.498], [3.897, 4.824, 22.739], [5.644, 7.59, 24.501], [9.147, 3.711, 23.027], [7.321, 3.605, 19.01], [7.397, 1.047, 24.126], [3.896, 10.073, 22.739], [9.166, 3.371, 20.932], [2.118, 0.865, 20.404], [5.646, 8.961, 23.028], [3.867, 2.032, 20.392], [7.392, 2.3, 22.542], [4.15, 3.303, 18.809], [9.208, 9.864, 19.11], [9.148, 5.149, 24.553], [2.673, 8.994, 16.983], [7.397, 4.826, 22.737], [3.916, 8.739, 19.254], [8.964, 9.294, 17.033], [4.047, 5.934, 18.846], [7.343, 7.622, 16.953], [2.152, 3.358, 20.787], [9.241, 6.435, 16.862], [1.873, 4.061, 14.435], [10.242, 0.661, 15.693], [3.662, 0.644, 13.485], [4.052, 2.155, 16.891], [2.208, 4.671, 18.76], [7.594, 0.793, 15.913], [4.023, 4.393, 15.812], [5.886, 4.111, 14.684], [0.238, 10.245, 13.705], [4.061, 0.276, 15.613], [9.067, 4.923, 18.649], [1.816, 5.712, 16.541], [8.854, 9.445, 14.387], [3.919, 0.684, 18.584], [6.092, 2.501, 11.685]]}, "structure_after_r2SCAN": {"cell_angstrom": [10.5, 10.5, 30.0], "elements": "Si O O Si Si O O O O Si O O O Si O Si O Si O O O O Si O Si Si Si Si O O Si O O O Si Si Si Si O O O O Si O O O Si O O O O O O O O Si O O O O O O O O O Si O Si O Si O Si O O O Hf O O Hf O Hf Hf Hf O O Hf Hf O Hf O O O Hf O Hf O O O O O Hf Hf O O Hf O Hf O O O O O O Hf Hf O O Hf O O O O O Hf O Hf O O O Hf O Hf O O O Hf Hf O O Hf O O O O O O Gd O O O O Gd Tm Gd O O Gd Tm O Tm O O O Tm", "tags": "01111010111010101101110001110011001101001000010100111111110111100010000121221121212121122221121111212221221111211112212212112222221221121211212111111111111111111111", "positions_angstrom": [[6.169, 8.598, 8.827], [6.767, 2.703, 16.358], [9.616, 2.894, 10.392], [8.597, 9.54, 10.212], [9.419, 10.173, 15.468], [3.147, 6.063, 7.068], [8.261, 3.106, 12.585], [7.966, 6.501, 6.325], [1.74, 7.295, 11.987], [6.816, 8.005, 11.472], [2.91, 9.093, 13.214], [3.481, 0.656, 8.488], [5.667, 8.065, 10.294], [1.668, 5.991, 7.758], [6.184, 7.978, 12.93], [1.436, 3.488, 6.459], [3.186, 2.801, 12.117], [8.094, 1.866, 16.796], [7.749, 8.847, 9.019], [6.031, 9.08, 16.911], [5.209, 1.022, 10.534], [3.176, 6.179, 13.864], [9.06, 3.06, 6.805], [9.16, 4.525, 7.449], [2.323, 1.757, 8.675], [9.691, 2.543, 12.052], [5.862, 6.853, 14.075], [4.634, 9.091, 16.005], [2.502, 4.258, 5.446], [5.231, 5.897, 5.668], [9.334, 6.959, 10.247], [10.068, 0.998, 12.3], [0.892, 1.212, 9.197], [1.892, 6.64, 9.238], [1.547, 6.22, 10.793], [1.937, 2.82, 13.179], [6.396, 6.218, 6.812], [2.385, 7.555, 13.484], [6.425, 4.864, 7.749], [9.197, 1.808, 7.838], [5.585, 5.492, 13.266], [5.918, 7.503, 7.668], [6.14, 3.351, 7.172], [2.119, 2.193, 7.123], [5.834, 2.175, 8.242], [2.914, 2.951, 9.554], [3.899, 4.96, 6.095], [10.439, 5.926, 10.814], [10.445, 3.09, 5.864], [4.702, 3.563, 6.423], [5.696, 2.184, 13.194], [5.087, 3.991, 10.67], [7.922, 6.844, 11.078], [0.523, 3.328, 12.589], [4.858, 7.787, 15.024], [3.524, 3.761, 10.825], [2.542, 5.01, 11.086], [8.916, 0.543, 9.897], [7.493, 2.953, 6.29], [7.078, 6.354, 15.049], [9.851, 8.524, 10.465], [1.301, 7.779, 14.698], [2.136, 1.263, 13.621], [9.209, 6.753, 8.656], [0.376, 6.528, 6.838], [5.028, 0.92, 8.906], [7.59, 9.455, 11.479], [9.854, 1.72, 9.32], [5.696, 10.062, 8.406], [9.309, 6.097, 7.208], [1.32, 4.409, 7.819], [3.19, 4.964, 14.984], [8.015, 9.888, 22.43], [1.027, 8.474, 18.461], [2.762, 2.153, 24.195], [6.266, 3.524, 22.72], [2.772, 6.008, 20.341], [1.141, 5.964, 18.4], [4.517, 6.108, 23.823], [2.584, 8.56, 20.544], [2.765, 3.523, 22.722], [6.176, 9.737, 18.913], [9.764, 8.774, 22.722], [9.476, 2.758, 16.67], [6.268, 4.962, 24.246], [8.071, 2.046, 20.124], [1.052, 7.08, 20.136], [8.014, 7.362, 22.238], [1.017, 6.109, 23.823], [1.012, 7.361, 22.238], [9.765, 7.404, 24.196], [8.038, 0.92, 18.182], [2.82, 9.692, 18.803], [6.267, 10.213, 24.245], [0.871, 1.926, 16.836], [9.739, 0.758, 20.15], [8.005, 8.697, 18.745], [9.839, 8.56, 20.534], [2.762, 7.403, 24.198], [6.224, 3.285, 20.633], [2.764, 8.773, 22.724], [8.017, 6.109, 23.822], [4.51, 7.361, 22.239], [7.681, 6.05, 18.337], [1.015, 0.86, 23.82], [1.015, 9.887, 22.432], [0.986, 2.006, 20.143], [6.34, 8.526, 20.612], [0.816, 3.206, 18.504], [2.675, 2.543, 16.786], [1.011, 2.111, 22.236], [6.328, 5.97, 20.54], [9.708, 6.067, 20.116], [1.152, 7.176, 16.664], [8.0, 7.162, 20.172], [9.765, 10.212, 24.246], [4.509, 2.111, 22.237], [6.276, 4.618, 19.048], [1.017, 4.638, 22.433], [2.766, 10.212, 24.246], [6.311, 0.802, 20.191], [6.262, 2.154, 24.191], [0.963, 0.548, 18.263], [4.504, 7.015, 20.2], [2.768, 4.961, 24.247], [4.516, 0.86, 23.821], [9.762, 2.154, 24.192], [4.516, 4.638, 22.432], [6.263, 7.404, 24.194], [9.766, 3.525, 22.72], [7.952, 3.474, 18.733], [8.016, 0.861, 23.819], [4.514, 9.887, 22.432], [9.79, 3.211, 20.643], [2.736, 0.742, 20.128], [6.265, 8.775, 22.722], [4.498, 1.89, 20.09], [8.011, 2.113, 22.235], [4.813, 3.156, 18.512], [9.808, 9.731, 18.853], [9.766, 4.963, 24.246], [3.189, 8.935, 16.808], [8.016, 4.64, 22.43], [4.51, 8.614, 19.011], [9.564, 9.235, 16.801], [4.71, 5.808, 18.563], [7.957, 7.517, 16.643], [2.775, 3.206, 20.497], [9.883, 6.367, 16.625], [2.162, 3.833, 14.405], [10.828, 0.542, 15.402], [4.212, 0.528, 13.05], [4.674, 1.995, 16.581], [2.847, 4.528, 18.482], [8.189, 0.705, 15.634], [4.546, 4.154, 15.414], [6.604, 3.924, 14.318], [0.714, 10.078, 13.359], [4.606, 0.08, 15.252], [9.695, 4.806, 18.337], [2.471, 5.639, 16.298], [9.394, 9.274, 14.172], [4.528, 0.55, 18.32], [6.464, 2.587, 11.304]]}, "notes_on_the_results": {"known_limit": "Where our DFT code holds a lanthanide's 4f shell in the core, it uses pslibrary's PAW files with an added f projector. That projector was set by agreement with VASP, so a repeat in VASP isn't wholly independent. "}, "run_times": ["melt and quench of 2 cells with the learned potential PET-MAD, 64 runs (164 atoms): 3,252 to 5,712 s each on 4 vCPUs (AMD EPYC, Intel Xeon).", "r²SCAN relaxation in VASP, 128 runs (164 atoms): 1,380 to 11,804 s each on 16 vCPUs (AMD EPYC, Intel Xeon).", "HSE06 single point in VASP, 4 runs (164 atoms): 1,364 to 2,276 s each on 16 vCPUs (AMD EPYC)."]}